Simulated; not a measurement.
{"formula": "K3GdF6", "space_group": "P2_1/c", "property": "the phonon spectrum, its stability, and the vibrational entropy and zero-point energy", "method": {"name": "harmonic phonons, starting from the crystal as relaxed in r²SCAN", "program": "dft", "settings": {"functional": "PBEsol"}, "run_in": "PBEsol", "as_run": ["The crystal was first relaxed again in that method, from 18.87 to 18.79 Å³ per atom. Its largest moment there is 6.77 μB, where r²SCAN gave 6.83.", "The LO–TO splitting is from Born charges and ε∞ found by perturbation theory with PBEsol."], "by_quantity": ["highest phonon at Γ without LO–TO splitting: PBEsol, harmonic, on the crystal relaxed again in that"], "in_general": "Force constants come from frozen waves, after relaxing the crystal again if the functional is another, and the LO–TO splitting from Born charges. Anharmonicity is left out, so a structure that heat keeps stable can have imaginary modes. Soft modes depend strongly on the cell, and therefore on the functional. Nine in ten simple crystals' entropies lie within 6% of measured ones (76 tests; CRC Handbook; Robie and Hemingway, 1995). The DFT code gives the forces and Born charges. Our own scripts find the force constants and frequencies at the calculated wavevectors. phonopy interpolates between them, and the scripts sum over its modes."}, "notes": ["Dispersion: every mode's frequency in cm⁻¹ along three lines from Γ, in the reciprocal axes of the conventional cell, up to the wave that doubles the primitive cell. A point with * is interpolated. At ζ = 0 the modes have the field of a long wave along that line."], "caution": "Some of these results are doubtful; see the notes after them.", "values": {"has_no_imaginary_phonon_by_PBEsol": false, "lowest_optical_phonon_at_Γ_(negative_if_imaginary)_by_PBEsol_in_cm⁻¹": 18, "highest_phonon_at_Γ_without_the_LO_shift_by_PBEsol_in_cm⁻¹": 453, "lowest_phonon_among_the_waves_that_double_the_cell_(negative_if_imaginary)_by_PBEsol_in_cm⁻¹": -23, "most_imaginary_phonon_(negative_or_0_if_there_is_none)_by_PBEsol_in_cm⁻¹": -23, "top_of_the_phonon_spectrum_by_PBEsol_in_cm⁻¹": 455, "mean_phonon_frequency_by_PBEsol_in_cm⁻¹": null, "ratio_of_the_lowest_phonon_gap's_upper_edge_to_its_lower_(1_if_there_is_no_gap)_by_PBEsol": null, "zero-point_energy_by_PBEsol_in_meV_per_atom": null, "vibrational_entropy_at_298_K_by_PBEsol_in_J/(K·mol_of_atoms)": null, "harmonic_heat_capacity_at_298_K_by_PBEsol_in_J/(K·mol_of_atoms)": null}, "structure": {"cell": {"a": 6.335, "b": 6.612, "c": 10.871, "beta": 124.03}, "sites": [["K", "2a", 0, 0, 0], ["K", "4e", 0.2208, 0.0566, 0.7422], ["Gd", "2d", 0.5, 0, 0.5], ["F", "4e", 0.1645, 0.1798, 0.4474], ["F", "4e", 0.2467, 0.7296, 0.4203], ["F", "4e", 0.3984, 0.0671, 0.2728]], "relaxed_in": "r²SCAN", "starting_structure": "a calculated one from the Materials Project"}, "notes_on_the_results": {"notes": ["Harmonic phonons with PBEsol, by frozen waves at 8 distinct wavevectors, interpolated by phonopy from a superlattice that is at least 12 Å across. The crystal was first relaxed again in that method, from 18.87 to 18.79 Å³ per atom. Its largest moment there is 6.77 μB, where r²SCAN gave 6.83. The LO–TO splitting is from Born charges and ε∞ found by perturbation theory with PBEsol.", "Structure in PBEsol: {\"group\": \"P2_1/c\", \"cell\": {\"a\": 6.324, \"b\": 6.58, \"c\": 10.916, \"beta\": 124.15}, \"sites\": [[\"K\", \"2a\", 0, 0, 0], [\"K\", \"4e\", 0.2216, 0.0534, 0.7415], [\"Gd\", \"2d\", 0.5, 0, 0.5], [\"F\", \"4e\", 0.1658, 0.1806, 0.4478], [\"F\", \"4e\", 0.2454, 0.7305, 0.4197], [\"F\", \"4e\", 0.3984, 0.0677, 0.2744]]} Neighbours: K1 has 6 F (2 at 2.55 and 4 at 2.65 Å) [KF₆ octahedron, angles 82 to 98°]. K2 has 7 F at 2.63 to 3.14 Å [1 more F at 3.52 Å]. Gd has 6 F (2 at 2.20, 2 at 2.21 and 2 at 2.22 Å) [GdF₆ octahedron]. F1 has 1 Gd at 2.20 Å and 4 K (2 at 2.55 to 2.64 and 2 at 3.02 to 3.14 Å). F2 has 1 Gd at 2.22 Å and 3 K (1 at 2.64, 1 at 2.65 and 1 at 2.83 Å). F3 has 1 Gd at 2.21 Å and 3 K (1 at 2.63, 1 at 2.65 and 1 at 2.67 Å). The shortest K–K distance is 3.66 Å and K–Gd 3.76 Å.", "Stability: there are imaginary modes at 1 of the 8 wavevectors that were calculated. The lowest mode is 23i cm⁻¹ at q = (1/2, 0, 0). It has 70% of its kinetic energy on F and 30% on K. F moves furthest. So the crystal would distort at 0 K, unless zero-point motion prevents it. Heat can make such a structure stable, which harmonic phonons can't show. Here q is in the reciprocal axes of the conventional cell.", "At Γ the optical modes are at 18, 24, 35, 50, 63, 66, 69, 72, 82, 86, 94, 97, 100, 100, 101, 103, 111, 113, 121, 127, 128, 130, 139, 140, 140, 144, 148, 149, 152, 155, 155, 163, 173, 173, 184, 185, 198, 198, 204, 205, 207, 208, 210, 222, 230, 334, 338, 340, 348, 356, 358, 360, 363, 372, 384, 451 and 453 cm⁻¹. That is without the field of a longitudinal wave, which raises no mode above the highest. The whole spectrum's top is 455 cm⁻¹.", "On the zone's boundary, where a wave doubles the cell, the lowest mode at each point is 23i cm⁻¹ at q = (1/2, 0, 0), 13 cm⁻¹ at q = (1/2, 1/2, 1/2), 23 cm⁻¹ at q = (1/2, 0, 1/2), 23 cm⁻¹ at q = (0, 1/2, 0), 27 cm⁻¹ at q = (1/2, 1/2, 0), 27 cm⁻¹ at q = (0, 1/2, 1/2) and 28 cm⁻¹ at q = (0, 0, 1/2).", "The following don't count as values, since they need every mode to be real. With every imaginary mode, which is 0.2% of all, taken as a real one of the same size, the sums over the zone give a mean frequency of 178 cm⁻¹, a zero-point energy of 33.1 meV per atom, and at 298 K an entropy of 35.6 and a heat capacity of 23.0 J/(K·mol of atoms). The lowest gap in the spectrum runs from 242 to 334 cm⁻¹.", "Along (ζ, 0, 0), ζ = 0: 0 (×3), 21, 24, 35, 50, 63, 66, 69, 72, 82, 87, 94, 97, 100, 100, 103, 111, 111, 113, 126, 127, 128, 131, 140 (×2), 140, 148, 149, 152, 152, 155, 156, 163, 173, 173, 184, 193, 198, 204, 205, 207, 208, 210, 222, 230, 234, 338, 338, 347, 348, 356, 358, 360, 372, 384, 430, 451, 453; ζ = 1/4*: 17i, 29, 32, 33, 41, 45, 53, 54, 69, 69, 75, 77, 80, 90, 92, 95, 98, 100, 109, 112, 113, 122, 124, 129, 131, 136, 142, 146, 148, 150, 153, 154, 155, 164, 165, 177, 178, 183, 189, 194, 194, 197, 199, 204, 219, 223, 235, 237, 338, 341, 341, 350, 351, 359, 363, 365, 396, 423, 453, 454; ζ = 1/2: 23i, 22, 44, 47, 48, 50 (×2), 52, 59, 64, 75, 77, 85, 92, 94, 94, 95, 102, 110, 113, 114, 116, 123, 130, 132, 136, 139, 142, 143, 147, 156, 158, 161, 163, 168, 178, 179, 184, 187, 189, 191, 195, 196, 202, 216, 224, 241, 242, 339, 340, 341, 351, 352, 354, 364, 365, 406, 416, 453, 455.", "Along (0, ζ, 0), ζ = 0: 0 (×3), 18, 30, 35, 50, 63, 66, 69, 76, 84, 86, 94, 99, 100, 100, 101, 105, 111, 113, 121, 127, 129, 130, 139, 140, 140, 144, 148, 150, 152, 155, 158, 164, 173, 184, 185, 198, 198, 201, 205, 207, 208, 210, 214, 226, 230, 334, 340, 348, 353, 358, 360, 363, 371, 384, 425, 451, 453; ζ = 1/4*: 22, 25, 28, 35, 40, 45, 50, 61, 63, 68, 74, 75, 82, 90, 93, 99, 102, 103, 105, 113, 118, 120, 122, 125, 132, 134, 141, 141, 149, 151, 153, 157, 160, 161, 166, 172, 178, 179, 191, 195, 196, 202, 204, 206, 215, 218, 228, 233, 336, 343, 346, 351, 355, 360, 366, 369, 391, 420, 452, 453; ζ = 1/2: 23 (×2), 36 (×2), 50 (×2), 60 (×2), 67 (×2), 73 (×2), 85 (×2), 91 (×2), 105 (×2), 106 (×2), 117 (×2), 129 (×2), 137 (×2), 143 (×2), 147 (×2), 154 (×2), 163 (×2), 172 (×2), 174 (×2), 188 (×2), 197 (×2), 203 (×2), 220 (×2), 232 (×2), 341 (×2), 348 (×2), 358 (×2), 366 (×2), 407 (×2), 453 (×2).", "Along (0, 0, ζ), ζ = 0: 0 (×3), 24, 35, 50, 51, 63, 69, 72, 75, 82, 86, 94, 97, 100, 100, 103, 105, 111, 113, 127, 128, 129, 134, 139, 140, 140, 146, 148, 149, 152, 155, 156, 163, 173, 183, 184, 190, 198, 204, 204, 207, 208, 210, 220, 222, 230, 338, 339, 348, 356, 358, 359, 360, 372, 384, 417, 451, 453; ζ = 1/4*: 15, 18, 26, 32, 32, 39, 46, 64, 67, 74, 75, 84, 89, 91, 99, 100, 104, 106, 110, 111, 114, 119, 127, 130, 132, 133, 138, 139, 142, 146, 152, 155, 158, 161, 164, 174, 182, 183, 186, 200, 201, 206, 208, 209, 211, 220, 221, 227, 339, 340, 348, 354, 358, 358, 361, 367, 392, 413, 451, 453; ζ = 1/2: 28 (×2), 28 (×2), 35 (×2), 54 (×2), 69 (×2), 76 (×2), 97 (×2), 102 (×2), 108 (×2), 113 (×2), 115 (×2), 122 (×2), 130 (×2), 136 (×2), 145 (×2), 154 (×2), 161 (×2), 174 (×2), 177 (×2), 193 (×2), 205 (×2), 208 (×2), 219 (×2), 220 (×2), 340 (×2), 350 (×2), 358 (×2), 363 (×2), 404 (×2), 452 (×2)."], "on_the_method": {"caveats": ["Stability: there are imaginary modes at 1 of the 8 wavevectors that were calculated.", "The following don't count as values, since they need every mode to be real. With every imaginary mode, which is 0.2% of all, taken as a real one of the same size, the sums over the zone give a mean frequency of 178 cm⁻¹, a zero-point energy of 33.1 meV per atom, and at 298 K an entropy of 35.6 and a heat capacity of 23.0 J/(K·mol of atoms)."]}}, "run_times": {"this_calculation": ["PBEsol single point, 38 runs (20 atoms, spin-polarised): from 11 s (24 k-points) to 23 s (32 k-points) on 4 vCPUs (AMD EPYC), summing to 13 min.", "PBEsol single point, 110 runs (spin-polarised): from 10 s (20 atoms, 96 k-points) to 70 s (40 atoms, 16 k-points) on 16 vCPUs, summing to 37 min.", "PBEsol relaxation (20 atoms, 24 k-points, spin-polarised, 4 steps): 7 s on 16 vCPUs (AMD EPYC).", "PBEsol single point with band energies, 2 runs (20 atoms, 96 k-points, spin-polarised): 14 s (bands at 39 k-points) and 16 s (bands at 86 k-points) on 16 vCPUs (AMD EPYC).", "PBEsol DFPT permittivity and Born charges with their ground state (20 atoms, 24 k-points, spin-polarised): 70 s on 16 vCPUs (AMD EPYC).", "phonopy, phonon spectrum and thermal properties from given force constants (20 atoms): 13 s on 4 vCPUs (Intel Xeon).", "phonopy, phonon dispersion from given force constants (20 atoms): 1 s on 4 vCPUs (Intel Xeon).", "Together these used 11 vCPU-hours."]}}